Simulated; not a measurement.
{"material": "amorphous SiO₂/largely crystalline HfO₂ with an oxide layer of 50% Al and 50% Tm", "family": "dipole layers between amorphous silica and largely crystalline hafnia", "design": {"dopant": "Tm", "codopant": "Al", "share": 50}, "added_cations_1e14_per_cm2": {"Al": 3.63, "Tm": 3.63}, "method": "Learned potentials made this structure. NEP89 quenched the two films, and PET-MAD relaxed them, and then, with every mass set to 25 u, melted the middle of the stack at 5000 K, held it at 3200 K for 4.5 ps, cooled it to 1400 K in 9 ps and then to 100 K, and relaxed it. r²SCAN in our DFT code at 500 eV (PAW, Γ point, dipole correction) then relaxed it for up to 12 steps, towards 0.12 eV/Å. Atoms tagged 0 stayed where the potentials put them, and those tagged 2 moved as one body. The undoped stacks' and crystalline oxides' values were calculated beforehand in our DFT code, with the same PAW files. A threshold shift is the vacuum step of a blank, which is the same stack with a layer of HfO₂, less this stack's. The learned potential is poor for open 4f shells, so it melted Lu in place of Tm, and only the DFT relaxation tells the two apart. There Tm is trivalent, with its 4f electrons held in the core, so their levels are left out of the gap.", "check_against_measurements": "This method missed its check: for six elements, differences between mean shifts were 0.32 V off, where 0.25 was allowed and predicting no change gives 0.44. That supports a large change's direction, and not its size. The other quantities are unchecked. Measured with Al alone, in other stacks: +40 mV for each 10¹⁴/cm² (Suarez-Segovia et al., IEEE Electron Device Letters), and +0.12 V for 0.56 nm of its oxide (Zheng et al., IEEE Transactions on Electron Devices, 2022). No measured shift was compared for Tm.", "limits": "There is no silicon channel, gate metal or fixed charge, and the layer was put at the interface by hand. The potentials have no explicit long-range electrostatics. PET-MAD's energies favour large dipoles more than r²SCAN's do, so it probably exaggerates differences between layers. The slab's free faces can set its gap. The melt's height is fixed by an assumed volume for each oxide, which the added thickness mostly repeats.", "note": "This is one small glass. Its step scatters from glass to glass by 0.6 to 1.2 V, depending on the layer, so only the mean of many is a prediction. A state's shares are as our DFT code divides it among the atoms, and another division would give other shares.", "caution": "Some of these results are doubtful; see the notes after them.", "zero_of_the_shifts": "The blank only adds HfO₂ to HfO₂, which should shift nothing, yet its vacuum step lies 0.26 ± 0.05 V from that of the stack with no layer, for an unknown cause. So the zero of these shifts is unsure by about that much, and those from the blank were mostly more negative than the measured ones. This layer's mean shift is negative from the blank and positive from the stack with no layer, so the calculation doesn't show which way it moves a threshold.", "threshold_shift_of_all_cells_V": {"mean": -0.088, "standard_error": 0.086, "cells": 127, "mean_from_the_stack_with_no_layer": 0.173}, "r2SCAN": {"vacuum_step_hafnia_less_silica_eV": -0.007, "slab_gap_eV": 3.914, "highest_filled_state_shares": {"O": 0.95, "Si": 0.0, "Hf": 0.04, "Al": 0.0, "Tm": 0.0}, "lowest_empty_state_shares": {"O": 0.61, "Si": 0.09, "Hf": 0.22, "Al": 0.04, "Tm": 0.04}, "threshold_shift_V": -1.689, "largest_force_left_eV_per_angstrom": 0.112, "dopants": {"Al": {"effective_coordination_number": 3.89, "oxygen_bond_angstrom": 1.771, "share_of_its_oxygens_on_Si": 0.6, "share_of_its_oxygens_on_Hf": 0.53}, "Tm": {"effective_coordination_number": 5.48, "oxygen_bond_angstrom": 2.196, "share_of_its_oxygens_on_Si": 0.43, "share_of_its_oxygens_on_Hf": 0.76}}, "Si_O_Si_bridges": 38, "oxygens_on_one_Si": 20, "O_O_bonds": 0}, "structure_from_the_learned_potentials": {"cell_angstrom": [10.5, 10.5, 29.0], "elements": "O O O O O Si Si O O O O O O O Si O O Si O O O Si Si Si Si O O Si O O O Si O Si O O O O O O O Si O O O Si O Si O O Si Si O O Si O Si O O Si Si O O O Si O Si O O Si O Si O O O O Hf Hf O Hf Hf O O O O O O O O Hf O O Hf Hf O Hf O Hf Hf O O O Hf O Hf Hf O Hf O Hf O O O O Hf O Hf Hf O Hf O Hf O Hf O O O O O O O O O O O O O O O Hf Hf Hf O O Al O O Al O Al O O Tm O Tm O O O O O Tm O Al Tm", "tags": "00010000110000011110000101110100111110010010011010111110110100111001111021121221221111122221212221111121122211212212122211121112221211222121211211111111111111111111", "positions_angstrom": [[8.595, 2.858, 5.386], [7.49, 2.323, 7.697], [4.572, 2.184, 7.981], [5.01, 4.812, 12.231], [8.938, 7.068, 8.638], [7.246, 3.088, 6.288], [4.482, 1.883, 6.392], [7.182, 4.684, 6.57], [8.512, 1.319, 13.424], [4.183, 0.292, 9.827], [0.291, 10.341, 8.051], [3.583, 8.041, 5.934], [9.866, 8.601, 6.345], [5.073, 6.066, 6.499], [10.054, 2.414, 5.989], [10.182, 4.891, 11.768], [2.284, 5.764, 12.176], [4.158, 1.874, 9.548], [2.588, 2.201, 9.987], [5.875, 2.416, 5.708], [7.478, 7.368, 6.536], [3.532, 6.531, 6.538], [8.811, 2.454, 8.619], [0.649, 9.006, 11.35], [6.568, 6.095, 7.073], [8.795, 3.721, 9.671], [2.713, 0.72, 12.219], [6.325, 4.673, 16.396], [2.935, 6.519, 8.059], [3.453, 4.833, 10.072], [10.207, 0.818, 5.651], [3.209, 9.513, 6.522], [2.889, 3.292, 12.266], [8.254, 8.203, 16.033], [0.498, 2.023, 11.873], [3.132, 4.572, 15.36], [8.976, 1.143, 9.532], [2.65, 5.409, 5.725], [6.499, 6.269, 8.694], [5.19, 2.463, 10.699], [4.184, 0.282, 6.147], [2.167, 3.931, 6.266], [1.057, 5.814, 9.805], [8.343, 9.506, 8.163], [10.048, 2.59, 7.599], [7.655, 6.92, 9.616], [10.359, 6.064, 19.831], [9.527, 10.202, 9.061], [8.056, 6.026, 10.892], [0.786, 3.398, 5.562], [3.446, 4.714, 11.706], [2.073, 2.056, 11.548], [9.92, 9.419, 10.398], [2.032, 9.174, 10.524], [0.855, 5.979, 11.415], [2.064, 4.099, 7.9], [3.43, 9.376, 9.705], [4.502, 8.354, 10.379], [1.741, 9.798, 5.927], [8.756, 4.544, 11.056], [8.673, 8.107, 7.369], [3.147, 9.31, 8.124], [0.397, 7.47, 11.789], [6.072, 2.383, 13.469], [5.911, 8.737, 11.159], [3.262, 2.797, 5.861], [2.335, 5.307, 8.971], [7.128, 8.295, 10.201], [6.696, 8.72, 16.405], [7.221, 1.463, 14.372], [6.076, 10.242, 11.566], [0.245, 10.005, 6.461], [3.899, 2.669, 23.547], [7.204, 4.554, 17.775], [2.375, 10.271, 18.937], [1.458, 2.668, 23.608], [9.194, 0.943, 19.409], [2.607, 4.418, 23.182], [9.107, 7.918, 21.593], [2.384, 8.777, 17.657], [0.018, 6.167, 22.083], [9.148, 9.673, 23.543], [3.405, 1.358, 14.556], [1.643, 9.805, 16.067], [9.879, 9.636, 19.938], [5.103, 10.039, 19.97], [7.027, 4.84, 15.014], [9.147, 2.672, 23.546], [6.706, 2.67, 23.6], [2.606, 0.918, 23.181], [6.387, 0.92, 21.782], [5.006, 5.934, 19.854], [7.853, 4.419, 23.174], [5.758, 8.612, 14.493], [1.457, 9.666, 23.606], [0.02, 2.67, 22.077], [9.11, 0.926, 21.59], [3.744, 4.252, 19.583], [3.748, 1.046, 19.407], [5.154, 2.806, 19.49], [2.822, 2.09, 17.415], [10.28, 2.668, 19.987], [2.606, 7.916, 23.183], [4.902, 6.807, 14.615], [2.191, 10.353, 14.151], [5.268, 6.17, 22.073], [6.383, 4.42, 21.783], [7.854, 7.919, 23.175], [6.32, 0.084, 14.355], [6.669, 2.151, 17.808], [3.859, 0.92, 21.596], [0.668, 7.994, 18.327], [6.707, 6.17, 23.599], [3.9, 9.672, 23.553], [9.275, 7.774, 19.384], [3.858, 7.924, 21.596], [3.636, 2.783, 15.849], [7.856, 0.92, 23.173], [1.135, 0.919, 21.792], [0.022, 9.667, 22.076], [2.324, 4.778, 18.347], [8.931, 4.36, 19.418], [4.386, 8.374, 17.795], [5.269, 2.67, 22.074], [8.758, 7.197, 17.237], [3.93, 9.377, 13.886], [2.419, 6.991, 16.495], [1.133, 4.42, 21.796], [1.459, 6.167, 23.614], [3.902, 6.17, 23.55], [7.604, 0.38, 18.297], [6.707, 9.67, 23.601], [7.199, 8.289, 19.084], [5.088, 0.873, 17.681], [9.104, 4.426, 21.591], [3.855, 4.424, 21.593], [9.148, 6.169, 23.554], [7.753, 7.587, 14.563], [1.135, 7.914, 21.794], [5.928, 9.592, 18.218], [5.268, 9.671, 22.077], [6.372, 6.508, 18.61], [0.46, 1.036, 14.691], [6.384, 7.921, 21.784], [6.025, 3.33, 11.968], [9.282, 9.435, 15.896], [7.879, 6.039, 19.763], [10.169, 1.051, 13.1], [7.882, 2.614, 19.362], [10.488, 0.151, 16.198], [5.427, 3.306, 16.506], [2.575, 2.649, 19.967], [6.719, 5.971, 13.335], [6.043, 7.865, 12.54], [0.8, 6.016, 17.62], [0.534, 9.886, 12.737], [5.245, 5.813, 16.925], [10.339, 1.085, 17.693], [10.089, 4.269, 17.794], [7.477, 1.908, 15.9], [4.801, 0.732, 12.792], [7.645, 3.972, 12.084], [3.781, 6.14, 15.811], [1.113, 2.828, 18.348]]}, "structure_after_r2SCAN": {"cell_angstrom": [10.5, 10.5, 29.0], "elements": "O O O O O Si Si O O O O O O O Si O O Si O O O Si Si Si Si O O Si O O O Si O Si O O O O O O O Si O O O Si O Si O O Si Si O O Si O Si O O Si Si O O O Si O Si O O Si O Si O O O O Hf Hf O Hf Hf O O O O O O O O Hf O O Hf Hf O Hf O Hf Hf O O O Hf O Hf Hf O Hf O Hf O O O O Hf O Hf Hf O Hf O Hf O Hf O O O O O O O O O O O O O O O Hf Hf Hf O O Al O O Al O Al O O Tm O Tm O O O O O Tm O Al Tm", "tags": "00010000110000011110000101110100111110010010011010111110110100111001111021121221221111122221212221111121122211212212122211121112221211222121211211111111111111111111", "positions_angstrom": [[8.595, 2.858, 5.386], [7.49, 2.323, 7.697], [4.572, 2.184, 7.981], [4.974, 4.747, 12.203], [8.938, 7.068, 8.638], [7.246, 3.088, 6.288], [4.482, 1.883, 6.392], [7.182, 4.684, 6.57], [8.488, 1.226, 13.323], [4.117, 0.282, 9.858], [0.291, 10.341, 8.051], [3.583, 8.041, 5.934], [9.866, 8.601, 6.345], [5.073, 6.066, 6.499], [10.054, 2.414, 5.989], [10.172, 4.835, 11.756], [2.263, 5.732, 12.166], [4.108, 1.858, 9.53], [2.532, 2.192, 9.922], [5.875, 2.416, 5.708], [7.478, 7.368, 6.536], [3.532, 6.531, 6.538], [8.811, 2.454, 8.619], [0.629, 8.933, 11.317], [6.568, 6.095, 7.073], [8.794, 3.738, 9.628], [2.64, 0.672, 12.126], [6.251, 4.528, 16.248], [2.935, 6.519, 8.059], [3.445, 4.826, 10.064], [10.207, 0.818, 5.651], [3.209, 9.513, 6.522], [2.82, 3.246, 12.21], [8.257, 8.092, 15.877], [0.433, 1.974, 11.792], [3.102, 4.49, 15.115], [8.979, 1.143, 9.529], [2.65, 5.409, 5.725], [6.499, 6.269, 8.694], [5.136, 2.44, 10.672], [4.184, 0.282, 6.147], [2.167, 3.931, 6.266], [1.041, 5.788, 9.793], [8.343, 9.506, 8.163], [10.048, 2.59, 7.599], [7.666, 6.899, 9.614], [10.262, 5.894, 19.637], [9.527, 10.202, 9.061], [8.062, 5.998, 10.883], [0.786, 3.398, 5.562], [3.414, 4.668, 11.698], [2.008, 2.013, 11.482], [9.918, 9.379, 10.364], [2.026, 9.044, 10.499], [0.835, 5.93, 11.407], [2.064, 4.099, 7.9], [3.418, 9.34, 9.705], [4.537, 8.346, 10.322], [1.741, 9.798, 5.927], [8.749, 4.508, 11.042], [8.673, 8.107, 7.369], [3.147, 9.31, 8.124], [0.339, 7.409, 11.768], [6.051, 2.29, 13.375], [5.948, 8.743, 11.094], [3.262, 2.797, 5.861], [2.335, 5.307, 8.971], [7.169, 8.289, 10.156], [6.697, 8.597, 16.256], [7.193, 1.364, 14.265], [6.128, 10.255, 11.446], [0.245, 10.005, 6.461], [3.804, 2.507, 23.362], [7.118, 4.433, 17.621], [2.312, 10.147, 18.717], [1.362, 2.506, 23.422], [9.109, 0.795, 19.245], [2.512, 4.255, 22.997], [9.012, 7.755, 21.408], [2.354, 8.595, 17.516], [-0.077, 6.005, 21.898], [9.052, 9.51, 23.358], [3.42, 1.234, 14.434], [1.608, 9.657, 15.937], [9.793, 9.482, 19.75], [5.019, 9.872, 19.791], [6.963, 4.721, 14.874], [9.052, 2.51, 23.361], [6.61, 2.507, 23.415], [2.511, 0.755, 22.996], [6.292, 0.758, 21.597], [4.902, 5.774, 19.684], [7.758, 4.257, 22.989], [5.721, 8.538, 14.39], [1.362, 9.504, 23.421], [-0.075, 2.507, 21.892], [9.014, 0.764, 21.404], [3.631, 4.103, 19.397], [3.672, 0.9, 19.234], [5.056, 2.668, 19.292], [2.765, 2.004, 17.224], [10.188, 2.522, 19.805], [2.511, 7.754, 22.998], [4.885, 6.724, 14.468], [2.182, 10.246, 14.067], [5.173, 6.008, 21.888], [6.287, 4.258, 21.598], [7.758, 7.756, 22.99], [6.28, -0.004, 14.226], [6.579, 2.009, 17.673], [3.764, 0.758, 21.41], [0.666, 7.832, 18.202], [6.611, 6.008, 23.414], [3.804, 9.51, 23.368], [9.197, 7.621, 19.225], [3.763, 7.761, 21.411], [3.566, 2.711, 15.669], [7.761, 0.758, 22.988], [1.04, 0.756, 21.606], [-0.073, 9.505, 21.891], [2.226, 4.66, 18.142], [8.836, 4.226, 19.243], [4.375, 8.16, 17.626], [5.174, 2.507, 21.889], [8.806, 7.076, 17.044], [3.905, 9.284, 13.738], [2.337, 6.875, 16.261], [1.038, 4.258, 21.611], [1.364, 6.005, 23.429], [3.807, 6.008, 23.365], [7.525, 0.241, 18.136], [6.612, 9.508, 23.416], [7.157, 8.142, 18.882], [5.015, 0.714, 17.506], [9.009, 4.263, 21.406], [3.76, 4.261, 21.408], [9.052, 6.006, 23.369], [7.763, 7.472, 14.42], [1.04, 7.752, 21.609], [5.869, 9.453, 18.063], [5.173, 9.508, 21.892], [6.253, 6.373, 18.452], [0.465, 0.976, 14.612], [6.289, 7.758, 21.599], [6.0, 3.286, 11.932], [9.263, 9.336, 15.714], [7.776, 5.904, 19.584], [10.153, 0.988, 13.042], [7.79, 2.473, 19.207], [10.474, 0.025, 16.07], [5.363, 3.157, 16.332], [2.483, 2.503, 19.78], [6.723, 5.929, 13.24], [6.06, 7.855, 12.451], [0.672, 5.894, 17.378], [0.509, 9.821, 12.681], [5.154, 5.655, 16.757], [10.27, 0.942, 17.546], [9.988, 4.123, 17.606], [7.453, 1.81, 15.784], [4.757, 0.674, 12.659], [7.619, 3.922, 12.024], [3.731, 6.042, 15.625], [1.015, 2.694, 18.157]]}, "notes_on_the_results": {"known_limit": "Where our DFT code holds a lanthanide's 4f shell in the core, it uses pslibrary's PAW files with an added f projector. That projector was set by agreement with VASP, so a repeat in VASP isn't wholly independent. "}, "run_times": ["melt and quench of 2 cells with the learned potential PET-MAD, 64 runs (164 atoms): 3,037 to 5,929 s each on 4 vCPUs (AMD EPYC, Intel Xeon).", "r²SCAN relaxation in our DFT code, 127 runs (164 atoms): 94 to 840 s each on 16 vCPUs (AMD EPYC, Intel Xeon).", "HSE06 single point in our DFT code, 4 runs (164 atoms): 530 to 1,198 s each on 16 vCPUs (AMD EPYC, Intel Xeon)."]}